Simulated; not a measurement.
{"formula": "Mg2RuIrP2", "space_group": "Ibam", "property": "Bader charges", "method": {"name": "r²SCAN, with Bader's analysis of the density", "program": "our DFT code", "known_error": "In our tests on over 100 crystals, our DFT code's and VASP's mean charges of an element differed by 0.01 e in the median, and by about 0.3 e at most, in perchlorates, where our DFT code's match a calculation with all the electrons."}, "notes": ["A Bader charge is not an oxidation state: in a salt it's usually smaller, and in an alloy it also counts how the atoms share the space.", "Our own script averages the atoms' charges, and gives any maximum of the density on a bond between two like atoms of a non-metal or metalloid to those atoms.", "Electrons between the atoms, as in an electride, count as an atom's unless the density has a maximum there.", "The values leave out spin–orbit coupling."], "structure": {"cell": {"a": 5.654, "b": 11.795, "c": 5.648}, "sites": [["Mg", "8j", 0.2458, 0.3343, 0], ["Ru", "4a", 0, 0, 0.25], ["Ir", "4b", 0.5, 0, 0.25], ["P", "8j", 0.2386, 0.1142, 0]], "relaxed_in": "r²SCAN", "starting_structure": "a calculated one from the Alexandria database"}, "values": {"mean_charges_e": {"Mg": 1.62, "Ru": -0.43, "Ir": -0.89, "P": -0.96}, "mean_basin_volumes_Å3": {"Mg": 6.0, "Ru": 16.9, "Ir": 19.9, "P": 22.6}}, "ground_state": {"method": "r²SCAN", "program": "our DFT code", "energy_above_hull_meV_per_atom": 111, "magnetic_order": "none"}, "run_times": {"this_property": ["Our DFT code, r²SCAN single point with Bader charges (12 atoms, 600 k-points): 20 s on 16 vCPUs (Intel Xeon)."]}}